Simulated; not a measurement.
{"formula": "RbSrSb", "space_group": "Pnma", "property": "band gap", "method": {"name": "HSE06, without phonons or spin–orbit coupling, but for the values that name the coupling", "program": "dft", "known_error": "In our tests on 150 semiconductors to which it gave 1 to 4 eV, HSE06 missed the measured gap by 0.3 eV on average, and was up to about 1 eV too narrow in ionic ones."}, "notes": ["The change that spin–orbit coupling makes to the gap is from HSE06 made self-consistent with it.", "In our tests on 16 gaps under 4 eV, HSE06 with the coupling was 0.2 eV narrower than measured on average, and it can be 1 eV narrower in an ionic crystal."], "caution": "The crystal's structure or ground state is in some doubt; see the notes after the results.", "structure": {"cell": {"a": 9.311, "b": 5.525, "c": 9.633}, "sites": [["Rb", "4c", 0.0108, 0.25, 0.173], ["Sr", "4c", 0.1494, 0.25, 0.5815], ["Sb", "4c", 0.292, 0.25, 0.8975]], "relaxed_in": "r²SCAN+rVV10", "starting_structure": "a calculated one from the Open Quantum Materials Database"}, "values": {"band_gap_eV": 2.01, "gap_type": "direct", "valence_top_at": "Γ", "conduction_bottom_at": "Γ", "least_direct_gap_eV": 2.01, "band_gap_with_spin_orbit_eV": 1.92, "least_direct_gap_with_spin_orbit_eV": 1.92}, "ground_state": {"method": "r²SCAN+rVV10", "program": "dft", "energy_above_hull_meV_per_atom": 0, "band_gap_eV": 1.86, "band_gap_with_spin_orbit_eV": 1.77, "magnetic_order": "none"}, "notes_on_the_results": {"notes": ["The remaining notes are on the crystal's structure and ground state.", "Learned potentials relaxed some other structures of this formula and put them higher, and DFT didn't calculate them, so one may still be lower."]}, "run_times": {"this_property": ["HSE06 single point with band energies (12 atoms, 24 k-points, bands at 5 k-points): 23 s on 16 vCPUs (Intel Xeon).", "HSE06 single point (12 atoms, 12 k-points): 8 s on 16 vCPUs (AMD EPYC).", "HSE06+SOC single point (12 atoms, 12 k-points): 96 s on 16 vCPUs (Intel Xeon).", "Together these used 34 vCPU-minutes."]}}